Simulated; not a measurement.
{"formula": "GdCo2Si2", "space_group": "I4/mmm", "property": "altermagnetism and spin splitting", "method": {"name": "r²SCAN", "program": "dft", "known_error": "Its classing of a given order agreed with a second analysis for all 137 antiferromagnets in our tests, so it is as sure as the calculated order and structure."}, "notes": ["The remaining notes are on the crystal's structure and ground state.", "r²SCAN can choose the wrong magnetic order in a metal."], "structure": {"cell": {"a": 3.863, "c": 9.795}, "sites": [["Gd", "2a", 0, 0, 0], ["Co", "4d", 0, 0.5, 0.25], ["Si", "4e", 0, 0, 0.3696]], "relaxed_in": "r²SCAN", "starting_structure": "a calculated one from the Materials Project"}, "values": {"is_altermagnet": false, "largest_spin_moment_within_a_sphere_μB": 7.11}, "ground_state": {"method": "r²SCAN", "program": "dft", "energy_above_hull_meV_per_atom": 0, "magnetic_order": "antiferromagnetic"}, "notes_on_the_results": {"notes": ["In the calculated order, spins are parallel out to 5.46 Å, and opposed in all of the Gd–Gd pairs at 5.61 Å and in none at 7.73 Å. The real crystal's pattern can be another.", "It isn't an altermagnet, since a translation takes one spin's atoms to the other's, which makes the two spins' bands the same at every k-point. None of the orders that were searched is one."]}}